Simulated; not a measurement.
{"formula": "BaRhIn6", "space_group": "P4/mmm", "property": "relaxed structure and formation energy", "method": {"name": "r²SCAN", "program": "dft", "known_error": "On alloys and other crystals with few anions or none in our tests, it missed measured formation enthalpies by 0.05 eV per atom and volumes by 1.5% on average. Its competing phases and elements may have used any of our builds. Put on one zero, their energies agreed within 0.13 meV per atom in nine of ten, but about one magnetic run in fifty ended in another state."}, "notes": ["A learned potential took the relaxation's first steps, and DFT finished it. No distortion of lower symmetry was looked for, except any that an order of spins or orbitals brings, so the crystal may be unstable against one.", "The hull is built from a list of measured and predicted phases of these elements, in the same method. Most of those were relaxed by a learned potential and then loosely by DFT, which in a few left the potential's cell as it was.", "In our tests the cohesive energies of 22 transition metals missed by 0.4 eV per atom on average, and a compound carries its elements' errors in proportion.", "The states at the Fermi level are averaged over about 0.1 eV.", "A label such as In1 counts that element's sites, in the structure's order.", "The formation energy is relative to bcc Ba, fcc Rh and tetragonal In.", "Our list of phases has no other structure of this formula, so none was compared."], "structure": {"cell": {"a": 4.727, "c": 9.367}, "sites": [["Ba", "1a", 0, 0, 0], ["Rh", "1b", 0, 0, 0.5], ["In", "2h", 0.5, 0.5, 0.15], ["In", "4i", 0, 0.5, 0.3422]], "relaxed_in": "r²SCAN", "before_relaxation": {"source": "a calculated one from the Alexandria database", "space_group": "P4/mmm", "cell": {"a": 4.77, "c": 9.434}, "sites": [["Ba", "1a", 0, 0, 0], ["Rh", "1b", 0, 0, 0.5], ["In", "2h", 0.5, 0.5, 0.1495], ["In", "4i", 0, 0.5, 0.3413]]}}, "values": {"formation_energy_eV_per_atom": -0.459, "energy_above_hull_meV_per_atom": 33, "cohesive_energy_eV_per_atom": 3.19, "band_gap_eV": 0.0, "states_at_fermi_level_per_eV_per_atom": 0.37, "unenhanced_sommerfeld_coefficient_mJ_per_K2_per_mol_of_atoms": 0.87, "density_g_per_cm3": 7.37, "volume_Å3_per_atom": 26.16, "magnetic_order": "none", "dimensions_of_bonding": 3, "is_polar": false, "nearest_neighbours_Å": {"Rh–In": 2.79, "In–In": 2.81, "Ba–In": 3.63}, "neighbours": {"Ba": "16 In (8 at 3.63 and 8 at 3.98 Å)", "Rh": "8 In at 2.79 Å [cube]", "In1": "5 In (1 at 2.81 and 4 at 2.97 Å) and 4 Ba at 3.63 Å", "In2": "2 Rh at 2.79 Å, 7 In (1 at 2.96, 2 at 2.97 and 4 at 3.34 Å) and 2 Ba at 3.98 Å"}, "lowest_mixture_of_other_formulas": [{"formula": "BaRh2In8", "space_group": "Pbam", "share_of_atoms": 0.688, "formation_energy_eV_per_atom": -0.483, "structure_is_by_analogy": true}, {"formula": "BaIn4", "space_group": "I4/mmm", "share_of_atoms": 0.312, "formation_energy_eV_per_atom": -0.513, "structure_is_from": "the Materials Project"}], "energy_above_that_mixture_meV_per_atom": 33}, "notes_on_the_results": {"notes": ["The relaxed crystal is itself among the listed phases, one from Alexandria.", "No moments survive from a start with parallel spins."]}, "run_times": {"relaxation_and_ground_state": ["The learned potential PET-MAD, first guess at the structure, which DFT may not use (8 atoms): 14 s on 4 vCPUs (AMD EPYC).", "r²SCAN single point, 4 runs (8 atoms): from 8 s (192 k-points, light settings) to 16 s (432 k-points) on 4 vCPUs (AMD EPYC), summing to 47 s.", "r²SCAN relaxation (8 atoms, 192 k-points, 5 steps): 17 s on 4 vCPUs (AMD EPYC).", "r²SCAN relaxation (8 atoms, 432 k-points, 4 steps): 10 s on 16 vCPUs (AMD EPYC).", "r²SCAN single point with band energies (8 atoms, 216 k-points, bands at 121 k-points): 8 s on 16 vCPUs (AMD EPYC).", "Together these used 10 vCPU-minutes."]}}